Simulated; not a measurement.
{"material": "amorphous SiO₂/largely crystalline HfO₂ with an oxide layer of 50% Ga and 50% Sr", "family": "dipole layers between amorphous silica and largely crystalline hafnia", "design": {"dopant": "Sr", "codopant": "Ga", "share": 50}, "added_cations_1e14_per_cm2": {"Ga": 3.63, "Sr": 3.63}, "method": "Learned potentials made this structure. NEP89 quenched the two films, and PET-MAD relaxed them, and then, with every mass set to 25 u, melted the middle of the stack at 5000 K, held it at 3200 K for 4.5 ps, cooled it to 1400 K in 9 ps and then to 100 K, and relaxed it. r²SCAN at 500 eV (PAW, Γ point, dipole correction) then relaxed it for up to 12 steps, towards 0.12 eV/Å. Atoms tagged 0 stayed where the potentials put them, and those tagged 2 moved as one body. The undoped stacks' and crystalline oxides' values were calculated beforehand in the DFT code, with the same PAW files. A threshold shift is the vacuum step of a blank, which is the same stack with a layer of HfO₂, less this stack's.", "check_against_measurements": "This method missed its check: for six elements, differences between mean shifts were 0.32 V off, where 0.25 was allowed and predicting no change gives 0.44. That supports a large change's direction, and not its size. The other quantities are unchecked. No measured shift was compared for Ga. Measured with Sr alone, in other stacks: the most negative of five caps of unknown dose (Kirsch et al., Applied Physics Letters, 2008), whose shifts were 0.25 to 0.6 V in size (Sivasubramani et al., VLSI Symposium 2007).", "limits": "There is no silicon channel, gate metal or fixed charge, and the layer was put at the interface by hand. The potentials have no explicit long-range electrostatics. PET-MAD's energies favour large dipoles more than r²SCAN's do, so it probably exaggerates differences between layers. The slab's free faces can set its gap. The melt's height is fixed by an assumed volume for each oxide, which the added thickness mostly repeats.", "note": "This is one small glass. Its step scatters from glass to glass by 0.6 to 1.2 V, depending on the layer, so only the mean of many is a prediction. A state's shares are as the DFT code divides it among the atoms, and another division would give other shares.", "zero_of_the_shifts": "The blank only adds HfO₂ to HfO₂, which should shift nothing, yet its vacuum step lies 0.26 ± 0.05 V from that of the stack with no layer, for an unknown cause. So the zero of these shifts is unsure by about that much, and those from the blank were mostly more negative than the measured ones.", "threshold_shift_of_all_cells_V": {"mean": -0.615, "standard_error": 0.08, "cells": 128, "mean_from_the_stack_with_no_layer": -0.35}, "r2SCAN": {"vacuum_step_hafnia_less_silica_eV": -1.217, "slab_gap_eV": 4.04, "highest_filled_state_shares": {"Si": 0.03, "O": 0.95, "Hf": 0.0, "Sr": 0.01, "Ga": 0.0}, "lowest_empty_state_shares": {"Si": 0.14, "O": 0.63, "Hf": 0.05, "Sr": 0.04, "Ga": 0.15}, "threshold_shift_V": -0.562, "largest_force_left_eV_per_angstrom": 0.041, "dopants": {"Ga": {"effective_coordination_number": 3.68, "oxygen_bond_angstrom": 1.837, "share_of_its_oxygens_on_Si": 0.62, "share_of_its_oxygens_on_Hf": 0.31}, "Sr": {"effective_coordination_number": 5.44, "oxygen_bond_angstrom": 2.511, "share_of_its_oxygens_on_Si": 0.68, "share_of_its_oxygens_on_Hf": 0.36}}, "Si_O_Si_bridges": 40, "oxygens_on_one_Si": 16, "O_O_bonds": 0}, "structure_from_the_learned_potentials": {"cell_angstrom": [10.5, 10.5, 29.0], "elements": "Si O O Si O O O O O O O O O O Si O O O O Si O Si O Si O O O Si O O Si O Si Si O O O O O Si O O Si Si Si Si Si O O O O O O Si Si O O O Si Si Si Si O O O O O O Si Si O O O O O Hf O O Hf Hf O O O Hf Hf O Hf O Hf O O Hf O O O O O O O O O O Hf Hf O Hf O Hf Hf Hf O O Hf O O O O O O O O Hf O O O O O O Hf O O Hf O Hf Hf O Hf O Hf Hf Hf O O O O Sr O Sr Sr O O O O Ga Ga Ga O Ga O Sr O O", "tags": "011000001100101101111111010100100110011011101011111001101100001100000110122221121212221222111222221221211121111121112211121121211222111122212122111111111111111111", "positions_angstrom": [[5.218, 5.362, 8.082], [0.964, 8.479, 10.045], [0.147, 4.758, 9.68], [4.324, 3.213, 6.193], [1.137, 1.319, 6.009], [6.629, 0.207, 6.211], [0.399, 10.289, 8.163], [4.559, 6.758, 7.523], [1.763, 0.303, 15.107], [6.852, 2.04, 13.648], [2.836, 3.386, 5.551], [2.194, 7.564, 6.739], [0.01, 7.343, 12.178], [7.838, 1.337, 8.328], [1.015, 3.354, 9.324], [8.366, 6.584, 9.678], [4.456, 1.588, 6.322], [8.845, 9.146, 9.517], [5.309, 8.497, 12.622], [1.496, 3.198, 13.915], [5.351, 5.202, 9.687], [4.772, 9.483, 9.402], [5.842, 2.806, 11.263], [8.006, 2.633, 14.718], [0.028, 6.51, 5.59], [3.064, 2.958, 14.106], [10.154, 7.907, 7.744], [1.352, 7.614, 11.363], [5.563, 3.87, 5.317], [4.366, 4.037, 7.616], [2.398, 4.795, 11.575], [4.326, 9.26, 6.37], [7.028, 4.199, 6.019], [5.54, 4.55, 11.201], [4.284, 1.035, 15.784], [3.38, 8.829, 8.735], [7.637, 2.713, 6.227], [6.155, 8.518, 9.562], [8.454, 1.911, 11.541], [1.472, 2.885, 6.287], [2.095, 6.228, 10.926], [7.7, 8.229, 11.617], [6.751, 9.257, 12.49], [0.607, 7.782, 6.421], [3.324, 10.446, 15.135], [0.201, 0.11, 6.542], [7.722, 8.071, 9.982], [8.656, 3.973, 14.318], [3.995, 4.544, 11.83], [9.143, 1.368, 14.646], [0.901, 2.14, 12.793], [1.792, 2.91, 7.879], [9.182, 0.542, 6.23], [3.889, 9.206, 12.305], [9.113, 5.182, 9.17], [9.522, 5.233, 7.64], [8.163, 3.99, 9.654], [0.024, 2.142, 9.653], [10.381, 8.952, 8.976], [7.81, 1.194, 6.727], [5.103, 0.162, 6.763], [3.623, 8.076, 7.309], [6.617, 5.26, 12.057], [2.187, 3.551, 10.468], [5.194, 0.178, 8.371], [0.514, 9.245, 5.706], [6.644, 5.122, 7.314], [0.252, 3.848, 5.814], [9.777, 5.136, 6.053], [6.89, 1.805, 12.046], [1.468, 4.597, 12.915], [8.309, 4.967, 5.331], [0.222, 1.93, 19.872], [5.461, 8.51, 21.858], [5.462, 5.792, 21.674], [1.964, 7.046, 23.256], [1.963, 5.792, 21.674], [10.186, 10.043, 12.451], [9.081, 5.953, 19.45], [5.459, 1.79, 23.247], [7.062, 9.944, 20.1], [3.709, 0.498, 23.612], [1.762, 4.517, 17.998], [7.21, 9.628, 22.144], [0.211, 4.383, 22.162], [1.958, 3.266, 21.865], [3.659, 8.8, 17.91], [7.208, 2.938, 23.682], [8.958, 1.791, 23.25], [8.961, 3.269, 21.869], [8.857, 9.461, 18.547], [0.221, 3.277, 18.361], [5.672, 4.4, 17.888], [7.21, 8.192, 23.678], [1.954, 0.542, 21.661], [8.965, 5.797, 21.68], [8.958, 0.544, 21.661], [1.963, 8.513, 21.858], [7.342, 6.97, 19.568], [0.209, 2.937, 23.683], [5.459, 0.54, 21.66], [9.544, 7.075, 17.652], [3.711, 4.38, 22.154], [1.978, 0.806, 19.482], [0.184, 4.589, 20.024], [5.586, 5.665, 19.472], [3.712, 8.194, 23.677], [1.896, 5.809, 19.499], [7.35, 3.349, 17.982], [0.312, 8.586, 18.392], [7.281, 8.471, 16.57], [5.072, 7.422, 18.537], [5.462, 7.044, 23.257], [0.207, 7.119, 19.856], [3.722, 1.871, 19.241], [7.078, 1.788, 19.185], [7.208, 0.496, 23.617], [3.714, 5.749, 23.629], [5.459, 10.025, 17.998], [0.288, 9.915, 20.002], [2.224, 7.395, 18.296], [3.712, 9.629, 22.14], [7.283, 4.5, 19.976], [3.729, 5.031, 20.005], [7.212, 5.749, 23.634], [1.453, 1.803, 17.608], [8.962, 8.515, 21.866], [3.696, 9.836, 19.959], [0.235, 0.98, 16.11], [5.461, 3.265, 21.862], [0.219, 5.75, 23.637], [1.958, 1.79, 23.249], [9.332, 1.728, 17.699], [5.305, 0.748, 19.612], [8.972, 0.664, 19.529], [1.933, 9.894, 18.028], [0.213, 9.631, 22.142], [0.206, 0.496, 23.617], [8.964, 7.048, 23.262], [6.943, 8.608, 18.504], [7.211, 4.383, 22.159], [3.675, 9.039, 15.914], [3.709, 2.938, 23.678], [0.216, 8.194, 23.676], [7.201, 2.523, 16.132], [3.41, 3.114, 16.624], [6.458, 0.239, 11.795], [3.478, 1.899, 12.007], [8.841, 5.567, 12.726], [10.221, 9.481, 16.426], [3.723, 10.333, 13.47], [2.545, 8.361, 12.204], [4.141, 9.987, 10.849], [8.721, 2.246, 9.596], [8.999, 8.026, 16.12], [9.85, 1.234, 12.809], [9.032, 4.432, 17.997], [9.482, 8.615, 13.204], [7.632, 9.456, 13.788], [6.469, 0.078, 15.654], [0.748, 2.997, 15.343], [9.274, 7.357, 14.479]]}, "structure_after_r2SCAN": {"cell_angstrom": [10.5, 10.5, 29.0], "elements": "Si O O Si O O O O O O O O O O Si O O O O Si O Si O Si O O O Si O O Si O Si Si O O O O O Si O O Si Si Si Si Si O O O O O O Si Si O O O Si Si Si Si O O O O O O Si Si O O O O O Hf O O Hf Hf O O O Hf Hf O Hf O Hf O O Hf O O O O O O O O O O Hf Hf O Hf O Hf Hf Hf O O Hf O O O O O O O O Hf O O O O O O Hf O O Hf O Hf Hf O Hf O Hf Hf Hf O O O O Sr O Sr Sr O O O O Ga Ga Ga O Ga O Sr O O", "tags": "011000001100101101111111010100100110011011101011111001101100001100000110122221121212221222111222221221211121111121112211121121211222111122212122111111111111111111", "positions_angstrom": [[5.218, 5.362, 8.082], [1.004, 8.52, 10.016], [0.136, 4.778, 9.688], [4.324, 3.213, 6.193], [1.137, 1.319, 6.009], [6.629, 0.207, 6.211], [0.399, 10.289, 8.163], [4.559, 6.758, 7.523], [1.748, 0.38, 14.934], [6.839, 2.091, 13.566], [2.836, 3.386, 5.551], [2.194, 7.564, 6.739], [0.058, 7.371, 12.116], [7.838, 1.337, 8.328], [1.009, 3.384, 9.309], [8.365, 6.588, 9.667], [4.456, 1.588, 6.322], [8.847, 9.146, 9.506], [5.341, 8.538, 12.625], [1.494, 3.254, 13.774], [5.365, 5.231, 9.676], [4.781, 9.472, 9.382], [5.83, 2.823, 11.186], [7.993, 2.691, 14.631], [0.028, 6.51, 5.59], [3.055, 2.968, 13.935], [10.154, 7.907, 7.744], [1.406, 7.646, 11.32], [5.563, 3.87, 5.317], [4.366, 4.037, 7.616], [2.438, 4.851, 11.508], [4.326, 9.26, 6.37], [7.028, 4.199, 6.019], [5.56, 4.559, 11.176], [4.243, 1.152, 15.691], [3.38, 8.829, 8.735], [7.637, 2.713, 6.227], [6.154, 8.503, 9.531], [8.442, 1.933, 11.482], [1.472, 2.885, 6.287], [2.162, 6.283, 10.84], [7.701, 8.239, 11.585], [6.779, 9.301, 12.444], [0.607, 7.782, 6.421], [3.31, 10.555, 15.019], [0.201, 0.11, 6.542], [7.719, 8.072, 9.956], [8.619, 4.056, 14.281], [4.019, 4.582, 11.792], [9.147, 1.448, 14.532], [0.866, 2.225, 12.649], [1.792, 2.91, 7.879], [9.182, 0.542, 6.23], [3.923, 9.236, 12.28], [9.106, 5.188, 9.166], [9.522, 5.233, 7.64], [8.15, 3.997, 9.62], [0.029, 2.164, 9.634], [10.381, 8.952, 8.976], [7.81, 1.194, 6.727], [5.103, 0.162, 6.763], [3.623, 8.076, 7.309], [6.645, 5.25, 12.033], [2.214, 3.611, 10.403], [5.194, 0.178, 8.371], [0.514, 9.245, 5.706], [6.644, 5.122, 7.314], [0.252, 3.848, 5.814], [9.777, 5.136, 6.053], [6.877, 1.829, 11.972], [1.477, 4.674, 12.824], [8.309, 4.967, 5.331], [0.266, 2.113, 19.694], [5.498, 8.701, 21.669], [5.5, 5.982, 21.485], [2.002, 7.236, 23.067], [2.001, 5.983, 21.485], [10.204, 10.094, 12.322], [9.112, 6.109, 19.267], [5.496, 1.981, 23.058], [7.095, 10.118, 19.917], [3.746, 0.688, 23.423], [1.796, 4.69, 17.801], [7.247, 9.819, 21.955], [0.249, 4.574, 21.973], [1.996, 3.456, 21.676], [3.689, 8.962, 17.772], [7.245, 3.128, 23.492], [8.995, 1.981, 23.061], [8.998, 3.459, 21.68], [8.891, 9.617, 18.388], [0.264, 3.447, 18.166], [5.706, 4.583, 17.695], [7.247, 8.383, 23.489], [1.992, 0.732, 21.472], [9.002, 5.987, 21.491], [8.995, 0.734, 21.472], [2.0, 8.703, 21.669], [7.374, 7.126, 19.397], [0.246, 3.128, 23.494], [5.496, 0.73, 21.471], [9.566, 7.207, 17.498], [3.748, 4.571, 21.965], [2.013, 0.984, 19.293], [0.225, 4.757, 19.828], [5.614, 5.835, 19.29], [3.75, 8.384, 23.488], [1.929, 5.968, 19.314], [7.363, 3.521, 17.824], [0.352, 8.733, 18.228], [7.296, 8.597, 16.423], [5.102, 7.584, 18.378], [5.499, 7.235, 23.068], [0.237, 7.283, 19.688], [3.767, 2.042, 19.068], [7.116, 1.964, 19.029], [7.245, 0.686, 23.428], [3.752, 5.94, 23.44], [5.495, 10.18, 17.829], [0.328, 10.094, 19.81], [2.259, 7.555, 18.132], [3.749, 9.819, 21.951], [7.312, 4.665, 19.785], [3.762, 5.197, 19.818], [7.249, 5.94, 23.445], [1.51, 1.967, 17.439], [8.999, 8.706, 21.677], [3.732, 10.009, 19.77], [0.262, 1.095, 15.986], [5.499, 3.455, 21.674], [0.256, 5.94, 23.448], [1.995, 1.981, 23.06], [9.389, 1.854, 17.531], [5.349, 0.922, 19.429], [9.01, 0.827, 19.347], [1.954, 10.056, 17.838], [0.25, 9.821, 21.953], [0.244, 0.686, 23.428], [9.001, 7.238, 23.073], [6.969, 8.763, 18.349], [7.248, 4.573, 21.97], [3.697, 9.145, 15.77], [3.746, 3.129, 23.489], [0.253, 8.384, 23.487], [7.179, 2.565, 16.036], [3.467, 3.291, 16.44], [6.457, 0.262, 11.719], [3.432, 1.894, 11.843], [8.864, 5.616, 12.678], [10.247, 9.582, 16.262], [3.758, 10.421, 13.378], [2.585, 8.38, 12.195], [4.161, 9.987, 10.816], [8.725, 2.261, 9.574], [9.007, 8.15, 15.981], [9.848, 1.273, 12.716], [9.058, 4.572, 17.817], [9.527, 8.668, 13.1], [7.689, 9.562, 13.704], [6.418, 0.17, 15.507], [0.75, 3.087, 15.202], [9.265, 7.425, 14.367]]}, "run_times": ["melt and quench of 2 cells with the learned potential PET-MAD, 64 runs (162 atoms): 2,303 to 5,479 s each on 4 vCPUs (AMD EPYC, Intel Xeon).", "r²SCAN relaxation, 128 runs (162 atoms): 106 to 926 s each on 16 vCPUs (AMD EPYC, Intel Xeon).", "HSE06 single point, 4 runs (162 atoms): 407 to 569 s each on 16 vCPUs (AMD EPYC)."]}